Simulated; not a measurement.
{"formula": "TlMnNpCl6", "space_group": "P-31c", "property": "magnetic ordering temperature, exchange couplings and magnons", "method": {"name": "r²SCAN+U (U = 1.7 eV on Mn and 1 eV on Np) fit to collinear orders' energies, with a classical Monte Carlo", "program": "The DFT code and UppASD 6.0.2", "known_error": "On oxides and fluorides with a U it was mostly too low, and came within a quarter of the measured ordering temperature for 7 of 9 in our first test but only 1 of 11 in a second, where it gave 0.1 to 2 times the measured one, and it was far too high for a ferromagnetic iodide."}, "notes": ["These values belong to the calculated collinear order, which may well not be the real one, and another order would have others.", "The couplings are from the energies of collinear orders, with the relaxed crystal held. 12 runs were made, in cells of up to 36 atoms. The k-meshes have 8 to 32 points.", "The Curie–Weiss temperature is much rougher than an ordering temperature, and can have the wrong sign where couplings compete.", "With a U the couplings and magnons may still be too strong. Classical spins order too low, which can hide that in the temperature.", "The remaining notes are on the crystal's structure and ground state.", "The ground state's moments on neptunium are the spins alone, without the orbital moments that spin–orbit coupling brings. The real moments on neptunium, and their order, may be quite different, or they may vanish.", "In our tests on five chlorides and bromides, the gap in r²SCAN with a U was up to 1.5 eV too narrow.", "With spin–orbit coupling a gap in r²SCAN+U is usually too narrow, so it needn't be nearer the real one than the gap without.", "r²SCAN+U can choose the wrong magnetic order, or give one to a crystal that really has none."], "caution": "Some of these results are doubtful; see the notes after them.", "structure": {"cell": {"a": 6.977, "c": 13.556}, "sites": [["Tl", "2b", 0, 0, 0], ["Mn", "2c", "1/3", "2/3", 0.25], ["Np", "2d", "2/3", "1/3", 0.25], ["Cl", "12i", 0.0225, 0.3809, 0.141]], "relaxed_in": "r²SCAN+U (U = 1.7 eV on Mn and 1 eV on Np)", "starting_structure": "a calculated one from the Alexandria database"}, "values": {"neel_temperature_K": null}, "ground_state": {"method": "r²SCAN+U", "program": "dft", "energy_above_hull_meV_per_atom": 56, "magnetic_order": "antiferromagnetic", "kind_of_order_is_decided_in_this_method": false}, "notes_on_the_results": {"notes": ["Because of the f moments of Np, none of the figures below is given as a value.", "They are fitted to E = −Σ J e·e over pairs of unit vectors, so a positive J favours parallel spins. There are 7 couplings, out to 8.1 Å, which take in those of longer bonds. Of the couplings, 4 are too small to tell from none, and taken as none. The fit misses the energies by 0.05 meV per spin, where those energies span 28 meV per spin. The spins are Mn 5.0 and Np 4.0 μB, by the orders' net moments. Spin–orbit coupling is left out, and the functional describes the f moments of Np badly, so what follows may be far from the truth. One of the orders lies 23 meV per spin below the calculated order.", "The chief couplings in meV, each with the first atom's number of such neighbours and how their spins lie: Mn–Np −7.59 (3 at 4.03 Å, opposed), +5.77 (3 at 8.06 Å, opposed); Mn–Mn −6.52 (6 at 6.98 Å, parallel).", "All of one atom's couplings add up to: Mn −33.6, Np +5.46 meV. In such a sum each counts as positive where it favours this order. In the model, parallel spins lie 5.5 meV per spin above this order, with the structure held.", "Cooled in UppASD, the model ends in a spiral or canted state, 23 meV per spin below this order. In that state the Mn–Mn pairs at 6.98 Å that are parallel in this order have a mean cosine of −0.33, and the Mn–Np pairs at 8.06 Å that are opposed in this order have a mean cosine of +1.00.", "In a classical Monte Carlo (UppASD) the cooled state orders at 49 K, against 125 K in mean field. That state isn't the collinear order that was calculated. In one direction its order has next to no stiffness, since its layers or chains are hardly coupled or since couplings cancel, and a lone layer or chain of such spins never quite orders. So the Monte Carlo's figure is only an estimate: the temperature at which the order spreads across the finite sample that was simulated, or across one of its layers. Whether and where the real crystal orders would depend on its anisotropy and on quantum fluctuations, which are left out. The Curie–Weiss temperature is −113 K for these classical spins.", "With the same couplings, quantum spins that all had one S would have mean-field and Curie–Weiss temperatures (S + 1)/S times as large as these classical ones. But the model's moments differ in size, and if the real spins do too, no such factor holds.", "The remaining notes are on the crystal's structure and ground state.", "The magnetic order is undecided, since the lowest states are too close to rank with confidence."]}, "run_times": {"this_property": ["r²SCAN+U single point, 5 runs (18 atoms, 32 k-points, spin-polarised): 94 s to 3.0 min each on 4 vCPUs (Intel Xeon), summing to 12 min.", "r²SCAN+U single point, 7 runs (36 atoms, 8 k-points, spin-polarised): 72 s to 17 min each on 16 vCPUs (Intel Xeon), summing to 53 min.", "UppASD, classical Heisenberg Monte Carlo temperature scan with the model's ground state (4 spins and 18 couplings per cell, supercells of some thousands of spins): 79 s on 16 vCPUs (AMD EPYC).", "Together these used 15 vCPU-hours."]}}